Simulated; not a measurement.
{"material": "monolayer BiOCl on Zn(0001)", "family": "contacts to monolayer semiconductors", "design": {"channel": "BiOCl", "contact": "Zn", "face": null}, "system": "monolayer BiOCl on Zn(0001)", "channel": "BiOCl", "contact": "Zn", "contact_structure": "hcp", "contact_face": "(0001)", "method": "One unstrained sheet on a slab of the contact, relaxed in r²SCAN+rVV10 by our DFT code, with 0.1 eV of Gaussian smearing, from a structure that the learned potential PET-MAD had chosen and relaxed. The Fermi level and the electrostatic potential are from r²SCAN+rVV10 single points in our DFT code. The work of separation is from r²SCAN+rVV10 single points on the whole and its two parts, in our DFT code. The free sheet's HSE06 band edges, from our DFT code, with spin–orbit shifts from HSE06 runs with and without the coupling in our DFT code, are placed by the electrostatic potential at the sheet's innermost atoms. The values are the cells' weighted mean. The check against measurements used spin–orbit shifts from r²SCAN+rVV10 in VASP, and wasn't repeated with the shifts that are used here.", "check_against_measurements": {"summary": "Against published spectra of 18 monolayers on clean conductors (such as those of Bruix et al.), hole barriers were 0.20 eV off (root mean square, and 0.64 at worst), and the change from one channel to another 0.13 eV off, while three monolayer transistors' electron barriers (Xing et al. and Liu et al.) were 0.16 to 0.63 eV under the calculated ones. The change from one contact to another is much less sure: in those spectra it was 0.23 eV off, no better than predicting no change (0.20), and in devices, mostly of thicker flakes that were calculated as one sheet, it was 0.34 eV off against 0.42, a gain that rests on one laboratory's series, with only 5 of 14 large calculated changes measured at half their size or more. One more measured contact gave no result, as its relaxation didn't settle. A later comparison, with one spectrum each of MoSSe, WSSe, PtTe₂, phosphorene, arsenene and PbI₂ (such as that of Sakano et al.), was worse: their hole barriers were 0.38 eV off (0.73 for phosphorene), and a change of channel 0.41 eV, against 0.73 for predicting none. Beyond those, only the dichalcogenides of Mo and W, PtSe₂, InSe and GaSe were compared. The other properties, the metallic compounds and most of the other contacts weren't.", "properties": {"electron barrier": {"bar": "missed, with an error of 0.23 eV in a change of contact in spectra, against 0.20 for predicting no change, though it met the bar in devices and, over all the spectra, for a change of channel", "least_change_taken_as_resolved": "0.45 eV"}, "hole barrier": {"bar": "missed, with an error of 0.23 eV in a change of contact in spectra, against 0.20 for predicting no change, though it met the bar in devices and, over all the spectra, for a change of channel", "least_change_taken_as_resolved": "0.45 eV"}}, "failed": {"a barrier's change between two contacts, against spectra": "an error in a change of 0.23 eV, against a bar of 0.40 and 0.20 for predicting no change, though it beat that against devices"}}, "limits": "This is an ideal, clean and static contact to an undoped sheet, unlike a metal that is evaporated straight onto one. The free sheet's edges are moved rigidly, which leaves out the contact's screening of the gap and the mixing of their states. Barriers read from transistors can be far lower. Only pure Fe, Co and Ni have spin, and no charge density wave is looked for, though a contact's free top layer can relax into one. The sheet can shift one thin slab's work function by up to about 0.3 eV.", "caution": "Some of these results are doubtful; see the notes after them.", "definitions": "The electron barrier is the sheet's conduction edge less the Fermi level, and the hole barrier the Fermi level less its valence edge. The spacing is between the two facing planes of atoms. The work of separation parts the two without letting either relax.", "free_sheet": {"structure": "matlockite type", "lattice_A": [3.851, 3.851], "ionisation_energy_eV": 8.152, "electron_affinity_eV": 4.731}, "values": {"electron_barrier_eV": -0.344, "hole_barrier_eV": 3.765, "work_function_of_slab_underside_eV": 4.274, "vacuum_level_change_on_adding_sheet_eV": 0.148, "rigid_work_of_separation_J_per_m2": 0.287, "spacing_between_outer_planes_A": 3.264}, "cells": [{"contact_thickness": "4 planes", "contact_strains": [0.0217, -0.0168], "area_A2": 89.0, "weight": 0.5, "values": {"electron_barrier_eV": -0.342, "hole_barrier_eV": 3.764, "work_function_of_slab_underside_eV": 4.291, "vacuum_level_change_on_adding_sheet_eV": 0.132, "rigid_work_of_separation_J_per_m2": 0.283, "spacing_between_outer_planes_A": 3.282}, "largest_force_eV_per_A": 0.009, "structure_from_learned_potential": {"cell_A": [[-7.703, 0.0, 0.0], [-3.851, -11.554, 0.0], [0.0, 0.0, 29.672]], "symbols": ["Bi", "Cl", "Bi", "O", "O", "Cl", "Bi", "Cl", "Bi", "O", "O", "Cl", "Bi", "Cl", "Bi", "O", "O", "Cl", "Bi", "Cl", "Bi", "O", "O", "Cl", "Bi", "Cl", "Bi", "O", "O", "Cl", "Bi", "Cl", "Bi", "O", "O", "Cl", "Zn", "Zn", "Zn", "Zn", "Zn", "Zn", "Zn", "Zn", "Zn", "Zn", "Zn", "Zn", "Zn", "Zn", "Zn", "Zn", "Zn", "Zn", "Zn", "Zn", "Zn", "Zn", "Zn", "Zn", "Zn", "Zn", "Zn", "Zn", "Zn", "Zn", "Zn", "Zn", "Zn", "Zn", "Zn", "Zn", "Zn", "Zn", "Zn", "Zn", "Zn", "Zn", "Zn", "Zn", "Zn", "Zn", "Zn", "Zn", "Zn", "Zn", "Zn", "Zn", "Zn", "Zn", "Zn", "Zn", "Zn", "Zn", "Zn", "Zn"], "positions_A": [[-15.482, -18.501, 21.285], [-13.553, -16.576, 22.67], [-13.549, -16.572, 18.767], [-15.481, -16.576, 20.005], [-13.556, -18.501, 20.006], [-15.477, -18.503, 17.286], [-15.482, -14.65, 21.286], [-13.554, -12.724, 22.672], [-13.557, -12.725, 18.758], [-15.481, -12.725, 20.008], [-13.555, -14.65, 20.008], [-15.479, -14.631, 17.301], [-11.631, -18.501, 21.292], [-9.704, -16.576, 22.67], [-9.712, -16.572, 18.767], [-11.629, -16.575, 20.011], [-9.703, -18.501, 20.006], [-11.629, -18.504, 17.306], [-11.63, -14.643, 21.29], [-9.703, -12.724, 22.672], [-9.705, -12.725, 18.757], [-11.63, -12.723, 20.008], [-9.704, -14.65, 20.008], [-11.63, -14.654, 17.308], [-11.63, -10.798, 21.286], [-9.702, -8.872, 22.67], [-9.697, -8.878, 18.767], [-11.63, -8.872, 20.005], [-9.704, -10.799, 20.008], [-11.627, -10.819, 17.3], [-7.779, -10.804, 21.29], [-5.852, -8.872, 22.67], [-5.861, -8.878, 18.767], [-7.778, -8.874, 20.011], [-5.853, -10.798, 20.008], [-7.779, -10.798, 17.306], [-0.007, 0.002, 14.426], [-6.42, -11.568, 14.265], [-1.297, -2.313, 14.283], [-9.0, -11.567, 14.284], [-3.858, -2.329, 14.407], [-2.578, -4.644, 14.21], [-6.42, -2.311, 14.265], [-5.14, -4.643, 14.217], [-3.861, -6.942, 14.596], [-7.71, -4.633, 14.247], [-6.414, -6.94, 14.245], [-5.142, -9.238, 14.213], [-9.006, -6.942, 14.278], [-7.71, -9.254, 14.24], [-10.28, -9.236, 14.209], [-7.703, -1.541, 11.818], [-2.568, -1.541, 11.818], [-1.284, -3.852, 11.818], [-5.135, -1.541, 11.818], [-3.852, -3.852, 11.818], [-2.568, -6.162, 11.818], [-6.419, -3.852, 11.818], [-5.135, -6.162, 11.818], [-3.852, -8.473, 11.818], [-7.703, -6.162, 11.818], [-6.419, -8.473, 11.818], [-5.135, -10.784, 11.818], [-8.987, -8.473, 11.818], [-7.703, -10.784, 11.818], [-10.271, -10.784, 11.818], [0.0, 0.0, 9.431], [-6.419, -11.554, 9.431], [-1.284, -2.311, 9.431], [-8.987, -11.554, 9.431], [-3.852, -2.311, 9.431], [-2.568, -4.622, 9.431], [-6.419, -2.311, 9.431], [-5.135, -4.622, 9.431], [-3.852, -6.933, 9.431], [-7.703, -4.622, 9.431], [-6.419, -6.933, 9.431], [-5.135, -9.244, 9.431], [-8.987, -6.933, 9.431], [-7.703, -9.244, 9.431], [-10.271, -9.244, 9.431], [-7.703, -1.541, 7.0], [-2.568, -1.541, 7.0], [-1.284, -3.852, 7.0], [-5.135, -1.541, 7.0], [-3.852, -3.852, 7.0], [-2.568, -6.162, 7.0], [-6.419, -3.852, 7.0], [-5.135, -6.162, 7.0], [-3.852, -8.473, 7.0], [-7.703, -6.162, 7.0], [-6.419, -8.473, 7.0], [-5.135, -10.784, 7.0], [-8.987, -8.473, 7.0], [-7.703, -10.784, 7.0], [-10.271, -10.784, 7.0]]}, "structure_after_dft": {"cell_A": [[-7.703, 0.0, 0.0], [-3.851, -11.554, 0.0], [0.0, 0.0, 29.672]], "symbols": ["Bi", "Cl", "Bi", "O", "O", "Cl", "Bi", "Cl", "Bi", "O", "O", "Cl", "Bi", "Cl", "Bi", "O", "O", "Cl", "Bi", "Cl", "Bi", "O", "O", "Cl", "Bi", "Cl", "Bi", "O", "O", "Cl", "Bi", "Cl", "Bi", "O", "O", "Cl", "Zn", "Zn", "Zn", "Zn", "Zn", "Zn", "Zn", "Zn", "Zn", "Zn", "Zn", "Zn", "Zn", "Zn", "Zn", "Zn", "Zn", "Zn", "Zn", "Zn", "Zn", "Zn", "Zn", "Zn", "Zn", "Zn", "Zn", "Zn", "Zn", "Zn", "Zn", "Zn", "Zn", "Zn", "Zn", "Zn", "Zn", "Zn", "Zn", "Zn", "Zn", "Zn", "Zn", "Zn", "Zn", "Zn", "Zn", "Zn", "Zn", "Zn", "Zn", "Zn", "Zn", "Zn", "Zn", "Zn", "Zn", "Zn", "Zn", "Zn"], "positions_A": [[-15.481, -18.503, 21.366], [-13.555, -16.579, 22.751], [-13.554, -16.577, 18.837], [-15.481, -16.577, 20.096], [-13.555, -18.503, 20.097], [-15.48, -18.503, 17.442], [-15.481, -14.652, 21.367], [-13.555, -12.726, 22.752], [-13.555, -12.726, 18.838], [-15.481, -12.726, 20.1], [-13.555, -14.652, 20.099], [-15.48, -14.644, 17.447], [-11.629, -18.503, 21.366], [-9.704, -16.579, 22.751], [-9.704, -16.577, 18.837], [-11.629, -16.577, 20.097], [-9.703, -18.503, 20.096], [-11.631, -18.503, 17.45], [-11.629, -14.651, 21.367], [-9.704, -12.726, 22.752], [-9.704, -12.726, 18.838], [-11.629, -12.726, 20.1], [-9.704, -14.652, 20.099], [-11.63, -14.65, 17.45], [-11.629, -10.8, 21.367], [-9.704, -8.873, 22.751], [-9.703, -8.875, 18.837], [-11.63, -8.874, 20.096], [-9.704, -10.8, 20.099], [-11.628, -10.807, 17.446], [-7.778, -10.8, 21.367], [-5.852, -8.873, 22.751], [-5.853, -8.875, 18.837], [-7.778, -8.874, 20.098], [-5.852, -10.799, 20.099], [-7.779, -10.802, 17.451], [0.005, 0.006, 14.2], [-6.414, -11.55, 14.156], [-1.28, -2.304, 14.161], [-8.983, -11.55, 14.161], [-3.847, -2.305, 14.197], [-2.562, -4.617, 14.149], [-6.414, -2.304, 14.155], [-5.132, -4.617, 14.15], [-3.847, -6.926, 14.216], [-7.698, -4.617, 14.161], [-6.415, -6.927, 14.158], [-5.132, -9.238, 14.15], [-8.982, -6.927, 14.168], [-7.698, -9.239, 14.158], [-10.265, -9.238, 14.148], [-7.703, -1.541, 11.758], [-2.568, -1.541, 11.758], [-1.284, -3.852, 11.758], [-5.135, -1.541, 11.758], [-3.852, -3.852, 11.758], [-2.568, -6.162, 11.758], [-6.419, -3.852, 11.758], [-5.135, -6.162, 11.758], [-3.852, -8.473, 11.758], [-7.703, -6.162, 11.758], [-6.419, -8.473, 11.758], [-5.135, -10.784, 11.758], [-8.987, -8.473, 11.758], [-7.703, -10.784, 11.758], [-10.271, -10.784, 11.758], [0.0, 0.0, 9.394], [-6.419, -11.554, 9.394], [-1.284, -2.311, 9.394], [-8.987, -11.554, 9.394], [-3.852, -2.311, 9.394], [-2.568, -4.622, 9.394], [-6.419, -2.311, 9.394], [-5.135, -4.622, 9.394], [-3.852, -6.933, 9.394], [-7.703, -4.622, 9.394], [-6.419, -6.933, 9.394], [-5.135, -9.244, 9.394], [-8.987, -6.933, 9.394], [-7.703, -9.244, 9.394], [-10.271, -9.244, 9.394], [-7.703, -1.541, 6.998], [-2.568, -1.541, 6.998], [-1.284, -3.852, 6.998], [-5.135, -1.541, 6.998], [-3.852, -3.852, 6.998], [-2.568, -6.162, 6.998], [-6.419, -3.852, 6.998], [-5.135, -6.162, 6.998], [-3.852, -8.473, 6.998], [-7.703, -6.162, 6.998], [-6.419, -8.473, 6.998], [-5.135, -10.784, 6.998], [-8.987, -8.473, 6.998], [-7.703, -10.784, 6.998], [-10.271, -10.784, 6.998]]}}, {"contact_thickness": "5 planes", "contact_strains": [0.0217, -0.0168], "area_A2": 89.0, "weight": 0.5, "values": {"electron_barrier_eV": -0.345, "hole_barrier_eV": 3.767, "work_function_of_slab_underside_eV": 4.257, "vacuum_level_change_on_adding_sheet_eV": 0.163, "rigid_work_of_separation_J_per_m2": 0.292, "spacing_between_outer_planes_A": 3.246}, "largest_force_eV_per_A": 0.019, "structure_from_learned_potential": {"cell_A": [[-7.703, 0.0, 0.0], [-3.851, -11.554, 0.0], [0.0, 0.0, 32.01]], "symbols": ["Bi", "Cl", "Bi", "O", "O", "Cl", "Bi", "Cl", "Bi", "O", "O", "Cl", "Bi", "Cl", "Bi", "O", "O", "Cl", "Bi", "Cl", "Bi", "O", "O", "Cl", "Bi", "Cl", "Bi", "O", "O", "Cl", "Bi", "Cl", "Bi", "O", "O", "Cl", "Zn", "Zn", "Zn", "Zn", "Zn", "Zn", "Zn", "Zn", "Zn", "Zn", "Zn", "Zn", "Zn", "Zn", "Zn", "Zn", "Zn", "Zn", "Zn", "Zn", "Zn", "Zn", "Zn", "Zn", "Zn", "Zn", "Zn", "Zn", "Zn", "Zn", "Zn", "Zn", "Zn", "Zn", "Zn", "Zn", "Zn", "Zn", "Zn", "Zn", "Zn", "Zn", "Zn", "Zn", "Zn", "Zn", "Zn", "Zn", "Zn", "Zn", "Zn", "Zn", "Zn", "Zn", "Zn", "Zn", "Zn", "Zn", "Zn", "Zn", "Zn", "Zn", "Zn", "Zn", "Zn", "Zn", "Zn", "Zn", "Zn", "Zn", "Zn", "Zn", "Zn", "Zn", "Zn"], "positions_A": [[-15.477, -18.501, 23.623], [-13.548, -16.576, 25.008], [-13.543, -16.571, 21.106], [-15.477, -16.576, 22.343], [-13.551, -18.501, 22.345], [-15.473, -18.502, 19.624], [-15.478, -14.65, 23.625], [-13.55, -12.724, 25.01], [-13.552, -12.725, 21.098], [-15.477, -12.725, 22.348], [-13.55, -14.649, 22.348], [-15.475, -14.629, 19.639], [-11.626, -18.5, 23.631], [-9.7, -16.576, 25.007], [-9.71, -16.571, 21.107], [-11.625, -16.574, 22.351], [-9.699, -18.501, 22.344], [-11.625, -18.504, 19.644], [-11.626, -14.642, 23.63], [-9.699, -12.724, 25.01], [-9.701, -12.724, 21.098], [-11.625, -12.722, 22.348], [-9.7, -14.65, 22.348], [-11.626, -14.654, 19.647], [-11.626, -10.796, 23.625], [-9.697, -8.871, 25.008], [-9.692, -8.878, 21.107], [-11.625, -8.871, 22.343], [-9.699, -10.798, 22.348], [-11.623, -10.82, 19.638], [-7.775, -10.805, 23.63], [-5.848, -8.871, 25.007], [-5.858, -8.878, 21.107], [-7.773, -8.874, 22.351], [-5.848, -10.798, 22.348], [-7.774, -10.797, 19.646], [-0.009, 0.004, 16.785], [-6.421, -11.568, 16.607], [-1.298, -2.313, 16.627], [-9.001, -11.567, 16.627], [-3.86, -2.33, 16.766], [-2.58, -4.644, 16.554], [-6.422, -2.31, 16.609], [-5.14, -4.644, 16.56], [-3.862, -6.942, 16.964], [-7.711, -4.633, 16.588], [-6.414, -6.94, 16.589], [-5.142, -9.236, 16.557], [-9.008, -6.942, 16.621], [-7.711, -9.254, 16.582], [-10.282, -9.234, 16.554], [-7.703, -1.541, 14.159], [-2.568, -1.541, 14.159], [-1.284, -3.852, 14.159], [-5.135, -1.541, 14.159], [-3.852, -3.852, 14.159], [-2.568, -6.162, 14.159], [-6.419, -3.852, 14.159], [-5.135, -6.162, 14.159], [-3.852, -8.473, 14.159], [-7.703, -6.162, 14.159], [-6.419, -8.473, 14.159], [-5.135, -10.784, 14.159], [-8.987, -8.473, 14.159], [-7.703, -10.784, 14.159], [-10.271, -10.784, 14.159], [0.0, 0.0, 11.79], [-6.419, -11.554, 11.79], [-1.284, -2.311, 11.79], [-8.987, -11.554, 11.79], [-3.852, -2.311, 11.79], [-2.568, -4.622, 11.79], [-6.419, -2.311, 11.79], [-5.135, -4.622, 11.79], [-3.852, -6.933, 11.79], [-7.703, -4.622, 11.79], [-6.419, -6.933, 11.79], [-5.135, -9.244, 11.79], [-8.987, -6.933, 11.79], [-7.703, -9.244, 11.79], [-10.271, -9.244, 11.79], [-7.703, -1.541, 9.429], [-2.568, -1.541, 9.429], [-1.284, -3.852, 9.429], [-5.135, -1.541, 9.429], [-3.852, -3.852, 9.429], [-2.568, -6.162, 9.429], [-6.419, -3.852, 9.429], [-5.135, -6.162, 9.429], [-3.852, -8.473, 9.429], [-7.703, -6.162, 9.429], [-6.419, -8.473, 9.429], [-5.135, -10.784, 9.429], [-8.987, -8.473, 9.429], [-7.703, -10.784, 9.429], [-10.271, -10.784, 9.429], [0.0, 0.0, 7.0], [-6.419, -11.554, 7.0], [-1.284, -2.311, 7.0], [-8.987, -11.554, 7.0], [-3.852, -2.311, 7.0], [-2.568, -4.622, 7.0], [-6.419, -2.311, 7.0], [-5.135, -4.622, 7.0], [-3.852, -6.933, 7.0], [-7.703, -4.622, 7.0], [-6.419, -6.933, 7.0], [-5.135, -9.244, 7.0], [-8.987, -6.933, 7.0], [-7.703, -9.244, 7.0], [-10.271, -9.244, 7.0]]}, "structure_after_dft": {"cell_A": [[-7.703, 0.0, 0.0], [-3.851, -11.554, 0.0], [0.0, 0.0, 32.01]], "symbols": ["Bi", "Cl", "Bi", "O", "O", "Cl", "Bi", "Cl", "Bi", "O", "O", "Cl", "Bi", "Cl", "Bi", "O", "O", "Cl", "Bi", "Cl", "Bi", "O", "O", "Cl", "Bi", "Cl", "Bi", "O", "O", "Cl", "Bi", "Cl", "Bi", "O", "O", "Cl", "Zn", "Zn", "Zn", "Zn", "Zn", "Zn", "Zn", "Zn", "Zn", "Zn", "Zn", "Zn", "Zn", "Zn", "Zn", "Zn", "Zn", "Zn", "Zn", "Zn", "Zn", "Zn", "Zn", "Zn", "Zn", "Zn", "Zn", "Zn", "Zn", "Zn", "Zn", "Zn", "Zn", "Zn", "Zn", "Zn", "Zn", "Zn", "Zn", "Zn", "Zn", "Zn", "Zn", "Zn", "Zn", "Zn", "Zn", "Zn", "Zn", "Zn", "Zn", "Zn", "Zn", "Zn", "Zn", "Zn", "Zn", "Zn", "Zn", "Zn", "Zn", "Zn", "Zn", "Zn", "Zn", "Zn", "Zn", "Zn", "Zn", "Zn", "Zn", "Zn", "Zn", "Zn", "Zn"], "positions_A": [[-15.476, -18.502, 23.661], [-13.55, -16.578, 25.047], [-13.549, -16.575, 21.134], [-15.476, -16.576, 22.392], [-13.55, -18.502, 22.393], [-15.474, -18.502, 19.74], [-15.476, -14.651, 23.663], [-13.55, -12.725, 25.048], [-13.55, -12.725, 21.134], [-15.476, -12.725, 22.397], [-13.55, -14.651, 22.395], [-15.475, -14.641, 19.744], [-11.625, -18.502, 23.663], [-9.699, -16.578, 25.047], [-9.701, -16.575, 21.134], [-11.624, -16.576, 22.394], [-9.699, -18.502, 22.392], [-11.626, -18.502, 19.749], [-11.625, -14.649, 23.664], [-9.699, -12.725, 25.049], [-9.699, -12.724, 21.134], [-11.625, -12.724, 22.397], [-9.699, -14.651, 22.395], [-11.625, -14.649, 19.749], [-11.625, -10.798, 23.663], [-9.699, -8.871, 25.047], [-9.697, -8.874, 21.134], [-11.625, -8.873, 22.392], [-9.699, -10.798, 22.396], [-11.624, -10.807, 19.745], [-7.773, -10.8, 23.664], [-5.848, -8.871, 25.047], [-5.849, -8.874, 21.134], [-7.773, -8.873, 22.394], [-5.847, -10.798, 22.395], [-7.774, -10.8, 19.75], [0.005, 0.005, 16.537], [-6.414, -11.551, 16.489], [-1.28, -2.304, 16.494], [-8.982, -11.551, 16.493], [-3.847, -2.306, 16.543], [-2.563, -4.618, 16.48], [-6.413, -2.304, 16.489], [-5.131, -4.618, 16.481], [-3.847, -6.927, 16.566], [-7.698, -4.618, 16.491], [-6.413, -6.927, 16.493], [-5.131, -9.237, 16.481], [-8.983, -6.927, 16.5], [-7.698, -9.239, 16.488], [-10.266, -9.236, 16.48], [-7.703, -1.541, 14.093], [-2.568, -1.541, 14.093], [-1.284, -3.852, 14.093], [-5.135, -1.541, 14.093], [-3.852, -3.852, 14.093], [-2.568, -6.162, 14.093], [-6.419, -3.852, 14.093], [-5.135, -6.162, 14.093], [-3.852, -8.473, 14.093], [-7.703, -6.162, 14.093], [-6.419, -8.473, 14.093], [-5.135, -10.784, 14.093], [-8.987, -8.473, 14.093], [-7.703, -10.784, 14.093], [-10.271, -10.784, 14.093], [0.0, 0.0, 11.774], [-6.419, -11.554, 11.774], [-1.284, -2.311, 11.774], [-8.987, -11.554, 11.774], [-3.852, -2.311, 11.774], [-2.568, -4.622, 11.774], [-6.419, -2.311, 11.774], [-5.135, -4.622, 11.774], [-3.852, -6.933, 11.774], [-7.703, -4.622, 11.774], [-6.419, -6.933, 11.774], [-5.135, -9.244, 11.774], [-8.987, -6.933, 11.774], [-7.703, -9.244, 11.774], [-10.271, -9.244, 11.774], [-7.703, -1.541, 9.459], [-2.568, -1.541, 9.459], [-1.284, -3.852, 9.459], [-5.135, -1.541, 9.459], [-3.852, -3.852, 9.459], [-2.568, -6.162, 9.459], [-6.419, -3.852, 9.459], [-5.135, -6.162, 9.459], [-3.852, -8.473, 9.459], [-7.703, -6.162, 9.459], [-6.419, -8.473, 9.459], [-5.135, -10.784, 9.459], [-8.987, -8.473, 9.459], [-7.703, -10.784, 9.459], [-10.271, -10.784, 9.459], [0.0, 0.0, 7.069], [-6.419, -11.554, 7.069], [-1.284, -2.311, 7.069], [-8.987, -11.554, 7.069], [-3.852, -2.311, 7.069], [-2.568, -4.622, 7.069], [-6.419, -2.311, 7.069], [-5.135, -4.622, 7.069], [-3.852, -6.933, 7.069], [-7.703, -4.622, 7.069], [-6.419, -6.933, 7.069], [-5.135, -9.244, 7.069], [-8.987, -6.933, 7.069], [-7.703, -9.244, 7.069], [-10.271, -9.244, 7.069]]}}], "notes_on_the_results": {"notes": ["in the slab's own method the sheet's conduction edge lies at −0.13 eV from the Fermi level, so with 0.1 eV of smearing electrons enter that band and hold the Fermi level there; the electron barrier uses HSE06's edge with its spin–orbit shift, which lies at −0.21 eV from that one", "a negative electron barrier means that there is none, and its size is overstated, by up to 0.21 eV, since in the slab's own method, which has no spin–orbit coupling, that band begins to fill so much later"]}, "run_times": ["starting structure from the learned potential PET-MAD, 2 runs (96 to 111 atoms): 35 to 51 s each on 16 vCPUs (AMD EPYC, Intel Xeon).", "r²SCAN+rVV10 relaxation in our DFT code, 2 runs (96 to 111 atoms): 1,132 to 1,393 s each on 60 vCPUs (Intel Xeon).", "r²SCAN+rVV10 single point in our DFT code, 2 runs (96 to 111 atoms): 122 to 312 s each on 60 vCPUs (AMD EPYC, Intel Xeon).", "r²SCAN+rVV10 single points on the whole and its two parts in our DFT code, 2 runs (96 to 111 atoms): 135 to 399 s each on 60 vCPUs (Intel Xeon).", "HSE06 run on the free sheet of BiOCl for its spin–orbit shifts, without the coupling, started from r²SCAN, in our DFT code (6 atoms): 737 s on 16 vCPUs (Intel Xeon).", "HSE06 run on the free sheet of BiOCl for its spin–orbit shifts, with the coupling, started from r²SCAN, in our DFT code (6 atoms): 1,462 s on 16 vCPUs (Intel Xeon)."]}